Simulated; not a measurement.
{"formula": "ThTiPt4Al2", "space_group": "R-3m", "property": "optical response and colour of a metal", "method": {"name": "r²SCAN", "program": "dft", "known_error": "In our tests on 21 metals, its reflectance near 633 nm missed the measured one by 4 percentage points in the median, but by 19 to 28 in copper, TiN and AuAl₂, and in an earlier test by 38 in VN."}, "notes": ["The spectrum is that of independent particles, without local fields or spin–orbit coupling. The free electrons' damping isn't calculated, but taken as 0.1 eV. The transitions between bands are smeared by 0.1 eV, and their lifetimes, which would smooth peaks and dips, are left out.", "A reflectance is a flat surface's at normal incidence, and the colour is that of its mirror reflection in daylight. They and ε are means over polarisations. The film is free-standing and has that mean ε, and the sunlight is AM1.5G. The sphere is far smaller than the wavelength, and a value for a range is a mean over photon energy.", "The lowest plasmon is taken as the first energy at which ε₁ rises through zero with an ε₂ under 2, or under 5 if that zero is sharp. The strongest peak of energy loss can lie far higher. Over 8 eV ε₁ often grazes zero, so the plasmon can be many eV wide, and another zero could have counted. Its energy hasn't been tested against measurement."], "structure": {"cell": {"a": 4.331, "c": 26.132}, "sites": [["Th", "3a", 0, 0, 0], ["Ti", "3b", 0, 0, 0.5], ["Pt", "6c", 0, 0, 0.1352], ["Pt", "6c", 0, 0, 0.4007], ["Al", "6c", 0, 0, 0.2382]], "relaxed_in": "r²SCAN", "starting_structure": "a calculated one from the Alexandria database"}, "values": {"unscreened_plasma_energy_of_free_electrons_eV": 2.32, "least_unscreened_plasma_energy_over_polarisations_eV": 1.58, "polarisation_of_plasmon_and_onset": "across c", "lowest_plasmon_eV": 14.17, "interband_onset_eV": null, "reflectance_percent": {"450 nm": 48, "550 nm": 53, "633 nm": 57, "650 nm": 57}, "permittivity_at_633_nm": {"ε1": -1.6, "ε2": 22}, "interband_ε2": {"0.5 eV": 65, "0.75 eV": 77, "1 eV": 60, "1.25 eV": 33, "1.5 eV": 28, "2 eV": 21, "3 eV": 12, "5 eV": 12}, "plasmonic_quality_−ε1/ε2_at_633_nm": 0.07, "colour_CIELAB": {"L*": 78, "a*": -1, "b*": 4, "C*": 4}, "sunlight_absorbed_by_an_opaque_piece_percent": 41, "daylight_through_a_10_nm_film_percent": 23, "width_of_hyperbolic_range_eV": 0.0, "absorption_of_a_small_sphere_in_water_um2_per_um3": {"400 to 700 nm": 17, "700 to 1350 nm": 4.3}, "mean_interband_ε2_from_800_to_2500_nm": 54}, "ground_state": {"method": "r²SCAN", "program": "dft", "energy_above_hull_meV_per_atom": 0, "magnetic_order": "none"}, "notes_on_the_results": {"notes": ["The free electrons' plasma energy is 2.32 eV (2.6 across c and 1.6 along c). The plasmon is given for light polarised across c, where the crystal conducts best. That polarisation's ε₁ first rises through zero at 0.25 eV, but with an ε₂ of 47 that is too damped to count as a plasmon. The lowest zero that is sharp, or has little loss, is the plasmon at 14.17 eV.", "Up to 8 eV, the mean ε₂ of the transitions between bands has local peaks of 84 at 0.7 eV and 13 at 4.5 eV. For light polarised across c, the ε₂ of the transitions between bands is already over 1 at 0.3 eV, the lowest energy that is looked at, so no onset is given. A clear window, in which it stays under 1 just above the plasmon, is looked for only where the plasmon lies under 5 eV.", "At 633 nm, by axis, ε is −3.1 + 19i across c and 1.4 + 28i along c. Depending on the polarisation, it reflects 56% across c and 58% along c, a contrast of 3 points by the unrounded values.", "Between 0.5 and 5 eV, a small sphere of it in water absorbs with its most prominent peak at 3.24 eV, where its cross-section for each volume is 35 μm² per μm³ and ε is −0.39 + 8.5i. The sphere's plasmon needs ε₁ near −3.5 and a small ε₂.", "From 0.87 eV to 2.00 eV, ε₁ is negative for one polarisation and positive for another, and that is the widest of several such stretches. But to count as hyperbolic it has to be larger in size than ε₂ in both, and no such range is 0.05 eV wide. Within that stretch it comes nearest at 1.33 eV, where ε is −10 + 30i across c and 10 + 30i along c."]}, "run_times": {"this_property": ["r²SCAN single point with independent-particle optics (8 atoms, 400 k-points, 131 bands, k·p interpolation between the k-points): 1.8 min on 4 vCPUs (Intel Xeon)."]}}